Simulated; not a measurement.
{"formula": "C15H15ClN4O4", "space_group": "P-1", "property": "spin–orbit splittings at the band edges", "method": {"name": "r²SCAN with spin–orbit coupling", "program": "dft", "known_error": "In our tests on 11 semiconductors with no atom heavier than tellurium, r²SCAN's split-off energies were typically 5% under the measured ones (in Carrier and Wei, arXiv:cond-mat/0403409), while its gaps are usually too narrow, and its spin splittings have had only one test against measurement (Sakano et al., arXiv:1205.3005)."}, "notes": ["The bands, and so the gap, were made self-consistent with spin–orbit coupling, with no atom moved.", "The crystal has an inversion, which with time reversal keeps every level twofold, so no band's spins are split.", "Coordinates of k are in the reciprocal axes of the conventional cell."], "caution": "The crystal's structure or ground state is in some doubt; see the notes after the results.", "values": {"r²SCAN_gap_without_the_coupling_eV": 1.52, "r²SCAN_gap_with_the_coupling_eV": 1.52, "valence_top_at": "zone-boundary point k = (0.5, 0.5, 0)", "conduction_bottom_at": "near k = (−0.42, 0.33, 0.25)", "valence_spin_splitting_meV": 0, "valence_spin_splitting_coefficient_α_eV_Å": 0, "conduction_spin_splitting_meV": 0, "conduction_spin_splitting_coefficient_α_eV_Å": 0}, "structure": {"cell": {"a": 5.909, "b": 10.649, "c": 12.575, "alpha": 71.98, "beta": 81.23, "gamma": 81.37}, "sites": [["C", "2i", 0.0037, 0.3812, 0.1775], ["C", "2i", 0.0162, 0.2638, 0.0077], ["C", "2i", 0.0824, 0.0776, 0.7605], ["C", "2i", 0.0853, 0.0142, 0.6804], ["C", "2i", 0.1077, 0.047, 0.3232], ["C", "2i", 0.1123, 0.9185, 0.16], ["C", "2i", 0.1702, 0.7459, 0.9072], ["C", "2i", 0.1785, 0.6881, 0.8225], ["C", "2i", 0.1908, 0.3949, 0.0948], ["C", "2i", 0.1944, 0.3369, 0.0101], ["C", "2i", 0.1981, 0.3375, 0.5326], ["C", "2i", 0.3048, 0.979, 0.1645], ["C", "2i", 0.3049, 0.041, 0.246], ["C", "2i", 0.4418, 0.788, 0.5143], ["C", "2i", 0.4567, 0.6742, 0.3735], ["H", "2i", 0.1148, 0.2709, 0.5046], ["H", "2i", 0.1088, 0.3472, 0.6126], ["H", "2i", 0.2309, 0.123, 0.7655], ["H", "2i", 0.236, 0.0054, 0.621], ["H", "2i", 0.2429, 0.1434, 0.4013], ["H", "2i", 0.188, 0.4352, 0.4702], ["H", "2i", 0.2619, 0.8174, 0.4973], ["H", "2i", 0.2779, 0.7177, 0.3718], ["H", "2i", 0.3066, 0.8016, 0.9102], ["H", "2i", 0.3202, 0.6972, 0.756], ["H", "2i", 0.328, 0.4508, 0.0963], ["H", "2i", 0.4541, 0.9749, 0.103], ["H", "2i", 0.453, 0.0872, 0.2507], ["H", "2i", 0.4645, 0.5661, 0.3977], ["H", "2i", 0.4516, 0.293, 0.7108], ["O", "2i", 0.0922, 0.1115, 0.3997], ["O", "2i", 0.1523, 0.5113, 0.2606], ["O", "2i", 0.1638, 0.5737, 0.6586], ["O", "2i", 0.4838, 0.1774, 0.4129], ["N", "2i", 0.0029, 0.5564, 0.7343], ["N", "2i", 0.0363, 0.2067, 0.9203], ["N", "2i", 0.1281, 0.86, 0.0747], ["N", "2i", 0.4365, 0.2849, 0.5478], ["Cl", "2i", 0.4228, 0.3574, 0.9052]], "relaxed_in": "r²SCAN+rVV10", "starting_structure": "a measured one from the Crystallography Open Database"}, "ground_state": {"method": "r²SCAN+rVV10", "program": "dft", "energy_above_hull_meV_per_atom": 364, "magnetic_order": "none"}, "notes_on_the_results": {"notes": ["Without the coupling, neither edge is a threefold level that lies clear of the other bands, so no split-off energy is given.", "The remaining notes are on the crystal's structure and ground state.", "Its volume ends 7% smaller than in the measured structure from which it began. The calculation leaves out thermal and zero-point expansion.", "In our tests on crystals of molecules, so narrow a gap in r²SCAN+rVV10 was typically 25 to 40% narrower than HSE06's, which may itself be too narrow."]}, "run_times": {"this_property": ["r²SCAN single point, 2 runs (78 atoms): 12 s (16 k-points) and 30 s (72 k-points) on 16 vCPUs (Intel Xeon).", "r²SCAN single point with band energies, 3 runs (78 atoms, 16 k-points): from 27 s (bands at 89 k-points) to 50 s (bands at 53 k-points) on 16 vCPUs, summing to 1.8 min.", "r²SCAN+SOC single point with band energies (78 atoms, 16 k-points, with a search for the band edges over many further k-points): 42 s on 16 vCPUs (Intel Xeon).", "Together these used 51 vCPU-minutes."]}}